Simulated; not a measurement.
{"formula": "Cu2Cr3GeS8", "space_group": "R-3m", "property": "lattice thermal conductivity", "of": {"temperature_K": 300}, "method": {"name": "the phonons' Boltzmann equation with three-phonon, four-phonon and isotope scattering but none by electrons or spins, and wave-like tunnelling between branches, on forces from r²SCAN", "program": "The DFT code, phono3py 4.13 and FourPhonon 1.3, with our own scripts for the force constants", "known_error": "In our test on six metals, against the lattice's part in published calculations that have the electrons' scattering, three came within 15% and three were about 2 to 4 times too high, and four carbides and nitrides that we checked for their high values were 4 to 9 times too high."}, "notes": ["The conductivity is a mean over directions, for the perfect lattice as it is at 0 K, whether or not that survives to this temperature.", "The force constants were fitted to the forces in 46 randomly displaced supercells, without the long-range forces of Born charges, which need a gap.", "The forces are those of the antiferromagnetic state that was calculated, at 0 K. Heat that the spins carry is left out, and so is their scattering of phonons. That scattering would lower the lattice's part, above all where the spins are disordered.", "In r²SCAN the crystal has no gap, or one of under 0.1 eV. Heat that electrons carry, which is most of a good metal's, is left out, and so is their scattering of phonons. In our test, InAs, InSb and black phosphorus, whose calculated gaps are under 0.1 eV, came within 13% of their measured conductivities. Cu, TiC and θ-TaN came within 15% of the lattice's part in published calculations that have that scattering, but W was 4 times as high. Al was about 2 to 3.5 times as high as published even without it. TiN, HfN, TaC and NbC, which were checked for their high values, were 4 to 9 times as high as published lattice parts.", "The strongest bonds set the cubic forces' share, which says little of a loosely held atom.", "The carriers' medians are weighted by the heat that each mode carries, and that of the free path needn't be the product of the other two. These medians follow whichever modes still carry the heat, so more scattering can raise them.", "Branches are counted from the lowest at each wavevector.", "The phonons' mesh has 729 wavevectors, and a listed mode's share of the heat is that of all its equivalent wavevectors together. The modes nearest Γ also stand for the longer waves that the mesh misses, so their shares, and those of the lowest frequencies, depend on the mesh.", "Tunnelling between branches is in the conductivity, and is left out of the shares of the heat and of the medians.", "The crystal is taken as perfectly ordered, and any mixing of its elements on one kind of site, as in a solid solution, would usually lower the conductivity, and greatly if their masses differ widely.", "An element's sites are numbered in the order in which the structure lists them.", "The heat capacity and the diffusivity too are the vibrations' alone.", "The supercells' electrons are smeared by 0.2 eV, which weakens any anomaly that comes from the Fermi surface.", "Wavevectors q are in the reciprocal axes of the conventional cell.", "The remaining notes are on the crystal's structure and ground state.", "Without a U, r²SCAN can turn an insulating sulfide or selenide with moments into a metal, as r²SCAN did GaV₄S₈ in our tests, though most such metals had no gap in HSE06 either.", "r²SCAN can give a metal moments that are too large, or that the real one lacks, and can choose the wrong order."], "caution": "Some of these results are doubtful; see the notes after them.", "values": {"conductivity_W_per_m_K": 13, "conductivity_by_axis_W_per_m_K": {"a": 13, "b": 13, "c": 13}, "isotopically_pure_conductivity_W_per_m_K": 13, "conductivity_in_100_nm_grains_W_per_m_K": 5.1, "conductivity_by_axis_within_one_100_nm_grain_W_per_m_K": {"a": 5.1, "b": 5.1, "c": 5.0}, "frequency_below_which_heat_is_carried_in_100_nm_grains_cm-1": {"50%": 72, "90%": 161}, "percent_of_heat_by_the_lowest_three_branches_in_100_nm_grains": 79, "lattice_thermal_diffusivity_mm2_per_s": 6.1, "isochoric_heat_capacity_MJ_per_m3_K": 2.13, "heat_carriers": {"median_free_path_nm": 210, "median_speed_km_per_s": 3.1, "median_lifetime_ps": 49, "percent_of_heat_capacity_that_carries_half_the_heat": 0.42}, "frequency_below_which_heat_is_carried_cm-1": {"50%": 46, "90%": 96}, "percent_of_heat_by_frequency_cm-1": {"0 to 20": 12, "20 to 40": 28, "40 to 60": 26, "60 to 80": 16, "80 to 100": 9, "100 to 120": 2, "120 to 140": 1, "140 to 160": 2, "over 160": 4}, "percent_of_heat_by_branch": {"1": 31, "2": 36, "3": 24, "4": 1, "5": 0, "6": 0, "7 to 42": 7}, "modes_that_carry_the_most_heat": [{"branch": 1, "at": "q = (1/9, 0, 0)", "equivalent_wavevectors": 6, "frequency_cm-1": 19, "speed_km_per_s": 3.1, "lifetime_ps": 440, "percent_of_heat": 8.0}, {"branch": 3, "at": "q = (1/9, 0, 0)", "equivalent_wavevectors": 6, "frequency_cm-1": 37, "speed_km_per_s": 5.9, "lifetime_ps": 120, "percent_of_heat": 7.6}, {"branch": 2, "at": "q = (1/9, 0, 0)", "equivalent_wavevectors": 6, "frequency_cm-1": 19, "speed_km_per_s": 3.2, "lifetime_ps": 210, "percent_of_heat": 4.0}, {"branch": 2, "at": "q = (1/9, 0, 1/3)", "equivalent_wavevectors": 6, "frequency_cm-1": 30, "speed_km_per_s": 3.4, "lifetime_ps": 190, "percent_of_heat": 3.8}, {"branch": 2, "at": "q = (0, 1/9, 1/3)", "equivalent_wavevectors": 6, "frequency_cm-1": 30, "speed_km_per_s": 3.3, "lifetime_ps": 200, "percent_of_heat": 3.7}, {"branch": 3, "at": "q = (0, 0, 1/3)", "equivalent_wavevectors": 2, "frequency_cm-1": 41, "speed_km_per_s": 6.3, "lifetime_ps": 120, "percent_of_heat": 3.5}, {"branch": 3, "at": "q = (1/9, 0, 1/3)", "equivalent_wavevectors": 6, "frequency_cm-1": 54, "speed_km_per_s": 5.9, "lifetime_ps": 42, "percent_of_heat": 2.5}, {"branch": 2, "at": "q = (1/9, 1/9, 1/3)", "equivalent_wavevectors": 12, "frequency_cm-1": 41, "speed_km_per_s": 3.1, "lifetime_ps": 91, "percent_of_heat": 2.5}], "heat_capacity_weighted_anharmonic_linewidth_percent_of_frequency": 1.2, "cubic_forces_at_classical_thermal_displacements_percent_of_harmonic": 18, "four_phonon_percent_of_heat_carrying_phonons_scattering": 6, "tunnelling_percent_of_conductivity": 2}, "structure": {"cell": {"a": 6.971, "c": 17.23}, "sites": [["Cu", "6c", 0, 0, 0.3728], ["Cr", "9d", 0.5, 0, 0.5], ["Ge", "3a", 0, 0, 0], ["S", "6c", 0, 0, 0.2417], ["S", "18h", 0.1578, 0.8422, 0.0867]], "relaxed_in": "r²SCAN", "starting_structure": "a guess, made by putting other elements into another crystal's structure, and relaxing or resizing it with learned potentials"}, "ground_state": {"method": "r²SCAN", "program": "dft", "energy_above_hull_meV_per_atom": 0, "magnetic_order": "antiferromagnetic"}, "notes_on_the_results": {"notes": ["Its phonons live so long that scattering by electrons, which is left out, may well dominate. So the conductivity may be several times too high, and fall too fast with temperature.", "The conductivity would be 6% higher without four-phonon scattering, and unchanged in the relaxation-time approximation.", "Our own correction for the longest sound waves, which phono3py's mesh samples poorly, gives 17% of the conductivity.", "The grains' walls are taken to scatter every phonon. The conductivity in grains includes 0.21 W/(m K) of tunnelling, which was calculated again with the walls' scattering added to the modes' widths. The values by axis within one grain include tunnelling.", "By the fitted force constants, the lowest optical mode at Γ is 113 cm⁻¹, moving the atoms mostly perpendicular to c, with 53% of its kinetic energy on Ge, 26% on Cr and 21% on S (11% on S2 and 10% on S1); and the lowest mode of the waves that double the cell, at q = (1/2, 0, 1/2), is 72 cm⁻¹, moving the atoms mostly perpendicular to c, with 36% of its kinetic energy on S (27% on S2), 26% on Ge, 20% on Cr and 18% on Cu. A mode can be low because its atoms are heavy, so these shares needn't show which atom is held most loosely.", "A separate calculation of its harmonic spectrum, by frozen waves, found no imaginary mode at its own wavevectors."]}, "run_times": {"this_property": ["Drawing of randomly displaced supercells: 1 s on 4 vCPUs (AMD EPYC).", "r²SCAN single point, 50 runs (spin-polarised): from 39 s (84 atoms, 2×2×2 k-mesh) to 4.6 min (140 atoms, 18 k-points) on 16 vCPUs (AMD EPYC), summing to 1.7 h.", "phono3py and FourPhonon, phonon Boltzmann transport with three-phonon scattering and randomly sampled four-phonon processes, after a fit of force constants to given forces (14 atoms, 729 three-phonon q-points): 4.5 min on 16 vCPUs (AMD EPYC).", "Together these used 28 vCPU-hours."]}}